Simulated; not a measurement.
{"step": "Si–Cl + H₂O → Si–OH + HCl", "site": "a dangling bond on Si, backed by three O", "place": "4.3 Å into the amorphous SiO₂ from interface 2, strained Si₀.₇₅Ge₀.₂₅(110) under SiO₂", "stack": "SiO₂ on strained Si₀.₇₅Ge₀.₂₅(110)", "series": ["water at one passivated site (at H127, a dangling bond on Si, backed by three O) in a stack of SiO₂ on strained Si₀.₇₅Ge₀.₂₅(110), by the passivant", "the step X–Cl + H₂O → X–OH + HCl (X is the site's own atom), at the dangling bonds in a stack of SiO₂ on strained Si₀.₇₅Ge₀.₂₅(110)"], "model": "The clean cell has 231 atoms and is 10.9 × 11.5 Å in the plane. It repeats 19 Å of Si₀.₇₅Ge₀.₂₅ and 12 Å of amorphous SiO₂, with no vacuum. In the plane the Si₀.₇₅Ge₀.₂₅ has r²SCAN's lattice constant of Si (a = 5.444 Å). The alloy has its share of Ge in each plane, at random, but its atoms that bond to the film's anions are all Si, and so are those that bear H. Its band edges are those of a 16-atom cell, which in r²SCAN lay within 0.06 eV (about 10% of the gap) of the mean of six random 64-atom ones. The film is one small, fully bonded network of about 2.3 g/cm³, which stands in for the glass. The channel's atoms with one, two and three bonds to O number 10, 1 and 0 at interface 1, and 10, 0 and 0 at interface 2. The cell has the bonds of a model of SiO₂ on Si(110). That is one of 48 networks that were annealed by switching bonds under a model of springs, with six H atoms on chosen sorts of site. The learned potential PET-MAD relaxed the lowest, and r²SCAN chose among eight for a low energy, a clean gap, a small field in the channel and a usual density. The cell was aged until 47 anneals and pushes with PET-MAD proposed nothing that r²SCAN put 0.01 eV lower. r²SCAN then relaxed its atoms and its period. A real interface has many local structures, and this is only one.", "method": "Plane-wave PAW DFT in our DFT code, with waves that fade out about a cutoff of 510 eV and end at 561, the one k-point (¼, ¼, ¼) and 0.01 eV of Gaussian smearing. A model of springs sketched routes for this step, with its possible partners and the sides from which they meet. PET-MAD and another learned potential followed those, and proposed 3 routes. The meta-GGA r²SCAN took a single point at each one's top, and relaxed the ends of the lowest 2, with all atoms free in a fixed lattice. It ran a climbing-image nudged elastic band of five inner images on 2 of them, and the one with about the lowest top is given, with a preference for the named bonds and for low ends. The screened hybrid HSE06 then relaxed that route's ends and band again. The values in the double range-separated hybrid HISS are single points on HSE06's structures. The values in r²SCAN+rVV10 and the GGA RPBE are single points on r²SCAN's structures. The periodic images of each stage's fitted dipole are removed by this study's own model of layered dielectrics. Every functional's start, top and end were solved with a search for lower electronic states. This is one step at one site of one model, and another mechanism can be lower. The energies have no vibrations, tunnelling or temperature.", "known_errors": "Against 10 measured activation energies of H₂'s reaction with dangling bonds and of the H's loss, with zero-point terms, HSE06 was 0.35 eV off on average (16% of their size). That missed our marks, but beat predicting no change between like cases. The others' mean misses were: HISS 0.36 eV (17%), r²SCAN 0.39 eV (18%). At the Si and Ge of a channel, its barriers counted from H₂ in the gas were on average 0.33 eV too low (21%), and its energies to free an H atom 0.48 eV too high (18%). Some of the measured barriers count from H₂ dissolved in the oxide, which could move that first error by 0.1 eV (6%) either way. Those are all in Si, SiGe, SiC or SiO₂, and no other material's, passivant's or step's energy was checked. In 162 cases drawn at random, a wider search from another seed found a top over 0.1 eV lower in r²SCAN for 11, by up to 1.05 eV (65% of its barrier). In 124 cases, VASP's r²SCAN barrier on the same structures differed by 0.01 eV on average (0.9%). A site alone was relaxed once from the clean stack's structure, with no search for lower forms. ", "notes": ["In HSE06 and r²SCAN the program warned that an end may lie above its minimum, which would make the barrier from it too low.", "In HSE06 the path dips at least 0.16 eV under its start on that side of the top, so the barrier from that dip is higher."], "conventions": "The reaction energy is the end's less the start's. Each is this route's own local minimum, with the reactants or the products side by side, and their lowest form can lie well under it. Atoms keep their numbers in the clean stack, but for added ones and the site's own H, which follow those, and z runs across the layers. Each near atom is given in one periodic image, so a bond may cross the cell's edge. An IAO charge is an atom's charge in our DFT code's intrinsic atomic orbitals.", "bonds_in_HSE06": {"broken": ["Si126–Cl232", "O233–H235"], "formed": ["Si126–O233", "Cl232–H235"]}, "barrier_eV": {"HSE06": 1.02, "HISS": 1.01, "r²SCAN": 1.01, "r²SCAN+rVV10": 0.99, "RPBE": 1.21}, "reverse_barrier_eV": {"HSE06": 0.49, "HISS": 0.57, "r²SCAN": 0.53, "r²SCAN+rVV10": 0.52, "RPBE": 0.46}, "reaction_energy_eV": {"HSE06": 0.53, "HISS": 0.45, "r²SCAN": 0.47, "r²SCAN+rVV10": 0.47, "RPBE": 0.75}, "eV over the neutral passivated site alone and H₂O in the gas": {"start": {"HSE06": 0.06, "HISS": -0.01, "r²SCAN": -0.15, "r²SCAN+rVV10": -0.36, "RPBE": 0.48}, "top": {"HSE06": 1.08, "HISS": 1.0, "r²SCAN": 0.85, "r²SCAN+rVV10": 0.62, "RPBE": 1.69}, "end": {"HSE06": 0.59, "HISS": 0.44, "r²SCAN": 0.32, "r²SCAN+rVV10": 0.11, "RPBE": 1.23}}, "agreement_of_the_functionals": {"spread_of_the_barrier": "0.22 eV, or 22% of HSE06's barrier", "all_give_the_reaction_energy_one_sign": true}, "paths": {"HSE06": {"distance_along_it_angstrom": [0.0, 2.68, 3.69, 5.68, 9.25, 12.82, 14.26], "uncorrected_energy_eV": [0.0, -0.13, -0.16, 0.07, 0.47, 1.02, 0.53], "lengths_angstrom": {"Si126–Cl232": [2.01, 2.01, 2.01, 2.01, 2.07, 2.59, 3.42], "Si126–O233": [3.31, 3.46, 3.53, 3.04, 1.99, 1.72, 1.62], "Cl232–H235": [4.2, 3.61, 3.62, 4.42, 2.8, 1.91, 1.32], "O233–H235": [0.96, 0.96, 0.96, 0.96, 0.96, 1.0, 1.57]}}, "r²SCAN": {"distance_along_it_angstrom": [0.0, 2.02, 3.63, 5.77, 8.68, 10.68, 12.18], "uncorrected_energy_eV": [0.0, 0.0, 0.15, 0.4, 0.81, 1.01, 0.47], "lengths_angstrom": {"Si126–Cl232": [2.01, 2.01, 2.02, 2.04, 2.14, 2.55, 3.4], "Si126–O233": [3.27, 3.47, 3.3, 2.24, 1.96, 1.73, 1.62], "Cl232–H235": [4.16, 3.78, 3.09, 2.97, 2.15, 1.96, 1.32], "O233–H235": [0.96, 0.97, 0.96, 0.96, 0.97, 0.99, 1.56]}}}, "hydrogen's_vibrations_in_r²SCAN": {"moving_atoms_with_all_others_held": ["H235"], "harmonic_modes_per_cm": {"start": [478, 1098, 3714], "top": [672, 1019, 3109], "end": [590, 830, 2272]}, "note": "The top's unstable mode needs atoms that are held here, so it isn't among these, and the top's zero-point term keeps a mode too many.", "zero_point_energy_to_add_eV": {"barrier": {"H": -0.03, "D": -0.021}, "reverse_barrier": {"H": 0.069, "D": 0.049}, "reaction_energy": {"H": -0.099, "D": -0.07}}}, "rates": {"about": "Estimates as (kT/h) exp(−barrier/kT), with any zero-point term above, and with no entropy or tunnelling. They are for atoms that already lie as at that end, so the supply of a reactant isn't in them. A barrier under 0.15 eV has none, nor has a path with no top between its ends, or an end that is held or that lies over a dip. The isotope ratio is from the harmonic partition functions of the modes above. An error of 0.1 eV is a factor of 18 at 125 °C, and of 6 at 400 °C.", "forward at 125 °C": {"log10_per_second": {"r²SCAN": 0.5, "r²SCAN+rVV10": 0.8, "RPBE": -2.0}, "spread_in_decades": 2.8, "rate_over_that_with_D_for_every_moving_H": 1.3}, "forward at 400 °C": {"log10_per_second": {"r²SCAN": 5.8, "r²SCAN+rVV10": 6.0, "RPBE": 4.3}, "spread_in_decades": 1.7, "rate_over_that_with_D_for_every_moving_H": 1.2}, "reverse at 125 °C": {"log10_per_second": {"HSE06": 5.8, "HISS": 4.8, "r²SCAN": 5.3, "r²SCAN+rVV10": 5.5, "RPBE": 6.2}, "spread_in_decades": 1.4, "rate_over_that_with_D_for_every_moving_H": 0.6}, "reverse at 400 °C": {"log10_per_second": {"HSE06": 9.0, "HISS": 8.4, "r²SCAN": 8.7, "r²SCAN+rVV10": 8.7, "RPBE": 9.2}, "spread_in_decades": 0.8, "rate_over_that_with_D_for_every_moving_H": 0.8}}, "electrons_in_HSE06": {"gap of Si₀.₇₅Ge₀.₂₅, eV": 0.9, "start": {"iao_charges": {"Cl232": -0.28, "O233": -0.8, "H234": 0.38, "H235": 0.38, "Si126": 1.68}, "localised orbitals over the valence edge of Si₀.₇₅Ge₀.₂₅": [{"eV": -3.0, "spin": "both", "filling": 1.0, "largest_shares": {"O233": 0.54}}]}, "top": {"iao_charges": {"Cl232": -0.53, "O233": -0.68, "H234": 0.4, "H235": 0.4, "Si126": 1.78}, "localised orbitals over the valence edge of Si₀.₇₅Ge₀.₂₅": [{"eV": -2.51, "spin": "both", "filling": 1.0, "largest_shares": {"Cl232": 0.46}}, {"eV": -2.09, "spin": "both", "filling": 1.0, "largest_shares": {"Cl232": 0.51}}]}, "end": {"iao_charges": {"Cl232": -0.26, "O233": -0.83, "H234": 0.4, "H235": 0.24, "Si126": 1.84}, "localised orbitals over the valence edge of Si₀.₇₅Ge₀.₂₅": [{"eV": -2.94, "spin": "both", "filling": 1.0, "largest_shares": {"Cl232": 0.68}}, {"eV": -2.78, "spin": "both", "filling": 1.0, "largest_shares": {"Cl232": 0.7}}]}}, "ends_in_HSE06": {"start": [{"atom": "Cl232", "bonds_angstrom": {"Si126": 2.009}}, {"atom": "O233", "bonds_angstrom": {"H235": 0.958, "H234": 0.966}, "bond_angles_degrees": [105.9]}, {"atom": "H234", "bonds_angstrom": {"O233": 0.966}}, {"atom": "H235", "bonds_angstrom": {"O233": 0.958}}, {"atom": "Si126", "bonds_angstrom": {"O208": 1.591, "O172": 1.595, "O204": 1.608, "Cl232": 2.009}, "bond_angles_degrees": [104.8, 107.4, 108.5, 109.3, 112.1, 114.3]}], "end": [{"atom": "Cl232", "bonds_angstrom": {"H235": 1.316}}, {"atom": "O233", "bonds_angstrom": {"H234": 0.975, "Si126": 1.619}, "bond_angles_degrees": [124.5]}, {"atom": "H234", "bonds_angstrom": {"O233": 0.975}}, {"atom": "H235", "bonds_angstrom": {"Cl232": 1.316}}, {"atom": "Si126", "bonds_angstrom": {"O208": 1.59, "O172": 1.604, "O204": 1.617, "O233": 1.619}, "bond_angles_degrees": [107.5, 108.2, 109.0, 109.1, 110.4, 112.6]}]}, "near_atoms_in_HSE06_angstrom": {"start": {"H235": [4.23, -0.84, 0.21], "O233": [3.79, -1.66, -0.03], "H234": [4.48, -2.23, -0.39], "Cl232": [0.05, -0.41, 0.2], "Si126": [0.67, -2.17, 0.97], "O206": [-0.74, 1.99, -1.12], "O164": [2.12, 1.47, 1.59], "O162": [-2.82, 1.34, 0.36], "O204": [1.42, -3.07, -0.13], "O208": [-0.62, -2.95, 1.47], "O180": [0.48, 0.63, -3.11], "O194": [1.03, -1.77, -2.36], "O172": [1.52, -1.89, 2.28], "O218": [-0.09, 1.56, 3.05], "Si139": [1.19, -3.21, -1.71], "O190": [2.94, 0.03, -2.41], "Si145": [1.44, 2.02, 2.94], "Si149": [3.41, 2.13, 0.85], "O201": [4.05, 1.22, -0.33], "O215": [-2.99, -2.81, 0.39], "O167": [-3.39, -1.11, -1.64], "Si147": [-1.98, -3.74, 1.26], "O223": [-3.0, 0.74, -3.56], "Si143": [2.93, -2.01, 3.01], "O212": [3.87, -0.76, 2.62], "Si138": [4.13, 0.97, -1.94], "Si140": [-3.52, -2.64, -1.13], "O211": [-4.66, 0.02, 1.73], "O191": [-5.38, 0.32, -2.45], "Si152": [-5.44, -0.71, 2.94], "O128": [-5.08, -3.12, -1.16], "H129": [-5.38, -3.57, -1.95]}, "top, those over 0.1 Å from the start": {"H235": [0.0, 0.0, 0.0], "O233": [0.63, -0.29, 0.71], "H234": [1.3, 0.37, 1.09], "Cl232": [-1.11, -1.25, -0.92], "Si126": [0.55, -2.0, 0.92], "O204": [1.42, -2.84, -0.16], "O208": [-0.73, -2.75, 1.5], "O180": [0.57, 0.67, -3.17], "O194": [1.17, -1.77, -2.51], "O215": [-3.18, -2.91, 0.48], "O167": [-3.86, -1.23, -1.6], "O223": [-2.95, 0.66, -3.41], "O212": [3.86, -0.85, 2.44], "Si140": [-3.74, -2.74, -1.04], "O191": [-5.39, 0.5, -2.59], "Si152": [-5.47, -0.78, 2.86], "O128": [-5.24, -3.36, -0.93], "H129": [-5.81, -3.39, -1.69]}, "end, those over 0.1 Å from the start": {"H235": [-0.39, -0.43, -0.53], "O233": [0.77, -0.57, 0.53], "H234": [1.29, 0.14, 0.94], "Cl232": [-1.42, -0.79, -1.26], "Si126": [0.77, -2.11, 1.01], "O206": [-0.68, 2.07, -1.08], "O162": [-2.78, 1.43, 0.45], "O204": [1.51, -3.01, -0.12], "O208": [-0.72, -2.64, 1.19], "O180": [0.6, 0.72, -3.09], "O172": [1.49, -2.19, 2.44], "O215": [-3.19, -2.84, 0.43], "O167": [-4.01, -1.26, -1.66], "Si147": [-1.99, -3.61, 1.2], "O223": [-3.02, 0.66, -3.46], "Si143": [2.95, -2.16, 3.06], "O212": [3.84, -0.92, 2.48], "Si140": [-3.82, -2.75, -1.07], "O191": [-5.43, 0.55, -2.62], "Si152": [-5.48, -0.79, 2.87], "O128": [-5.29, -3.42, -0.92], "H129": [-5.9, -3.43, -1.65]}}, "other_routes_in_r²SCAN": ["Its top lies 0.00 eV over the given one's, and in it Si126–O233 doesn't change as named."], "run_times": ["r²SCAN relaxation in our DFT code (231 atoms): 51 s on 16 vCPUs (AMD EPYC).", "r²SCAN single point with a search for lower states in our DFT code (231 atoms): 155 s on 16 vCPUs (AMD EPYC).", "sketches of the reaction's routes from a model of springs: 5 s on 2 vCPUs (AMD EPYC).", "searches for saddles and their ends with a learned potential, and not DFT (234 atoms): 174 s on one shared H100.", "r²SCAN single point in our DFT code, 3 runs (234 atoms): 58 to 144 s each on 16 vCPUs (Intel Xeon).", "r²SCAN relaxation of a reaction's end in our DFT code, 4 runs (234 atoms): 109 to 527 s each on 16 vCPUs (AMD EPYC, Intel Xeon).", "search of the reaction's routes with the learned potential PET-MAD (234 atoms): 1,223 s on 16 vCPUs (AMD EPYC).", "r²SCAN elastic band in our DFT code, 2 runs (234 atoms): 4,659 to 5,722 s each on 16 vCPUs (Intel Xeon).", "r²SCAN single point with a search for lower states in our DFT code, 4 runs (231 to 234 atoms): 12 s each on one H100.", "r²SCAN relaxation of a reaction's end in our DFT code (231 atoms): 14 s on one H100.", "HSE06 relaxation in our DFT code (231 atoms): 279 s on 16 vCPUs (AMD EPYC).", "HSE06 single point with a search for lower states in our DFT code (231 atoms): 31 s on one H200.", "HSE06 relaxation of a reaction's end in our DFT code, 2 runs (234 atoms): 16 to 17 s each on one H100.", "HSE06 elastic band in our DFT code (234 atoms): 130 s on one H100.", "HSE06 single point with a search for lower states in our DFT code, 3 runs (234 atoms): 33 to 35 s each on one H100.", "HSE06 relaxation of a reaction's end in our DFT code (231 atoms): 1,558 s on 16 vCPUs (Intel Xeon).", "HSE06 single point with a search for lower states in our DFT code (231 atoms): 573 s on 32 vCPUs (AMD EPYC).", "HISS single point with a search for lower states in our DFT code, 3 runs (234 atoms): 48 to 49 s each on one H100.", "HISS single point with a search for lower states in our DFT code (231 atoms): 48 s on one H200.", "HISS single point with a search for lower states in our DFT code (231 atoms): 588 s on 32 vCPUs (AMD EPYC).", "RPBE single point with a search for lower states in our DFT code, 4 runs (231 to 234 atoms): 10 s each on one H100.", "RPBE single point with a search for lower states in our DFT code (231 atoms): 116 s on 16 vCPUs (AMD EPYC).", "r²SCAN+rVV10 single point with a search for lower states in our DFT code, 4 runs (231 to 234 atoms): 11 to 12 s each on one H100.", "r²SCAN+rVV10 single point with a search for lower states in our DFT code (231 atoms): 125 s on 16 vCPUs (AMD EPYC).", "r²SCAN displacements of hydrogen in our DFT code, 3 runs (234 atoms): 268 to 401 s each on 16 vCPUs (AMD EPYC 9755, Intel Xeon 6975P-C)."]}